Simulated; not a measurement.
{"material": "TiC on H-terminated diamond(111)", "family": "contacts to diamond", "design": {"semiconductor": "diamond", "face": "(111)", "contact": "TiC", "termination": "H"}, "name": "TiC on H-terminated diamond(111)", "semiconductor": "diamond", "semiconductor_face": "(111)", "contact": "TiC", "contact_structure": "rock salt", "contact_space_group": "Fm-3m", "spin": "none, so any magnetic order is left out", "terminating_element": "H", "segregated_element": null, "method": "Periodic cells of alternating semiconductor and contact, each with two interfaces and its own orientation of the contact, which takes the strain. The learned potential PET-MAD chose each cell's endings and arrangement. Our DFT code then relaxed all but the semiconductor's middle in r²SCAN (PAW, 480 eV). A barrier joins r²SCAN's Fermi level to the bulk's HSE06 band edges through the electrostatic potential in that middle, with spin–orbit coupling in the valence edge. It and the interface energy are means of the cell's two interfaces. The interface energy is against the bulk semiconductor and the strained contact, whose strain energy is the learned potential's, at the chemical potentials given, which are in the middle of any range that is left free, and against the pure element for any added atoms. That with no reservoir has each cell at the potentials that favour it least, of those that the two crystals allow. A relaxation has settled once its forces are under 0.12 eV/Å and the next step promises under 0.03 eV, or once they are under 0.35 eV/Å and two steps have gained under 0.03 eV.", "check_against_measurements": {"summary": "This method failed its comparison with measurements on such contacts. Against published hole barriers of 38 contacts on bare or terminated diamond, it was 0.62 eV off (root mean square), and 0.31 eV too high on average. The difference between two contacts or terminations was 0.66 eV off, which ties with the 0.67 eV of predicting none. Compounds and interface energies are unchecked. That comparison came before terminated faces were made to keep their order, and a rerun of most of those cases was no better. The calculated gap is 5.30 eV, against a measured 5.47 (as quoted by Baumann and Nemanich, Journal of Applied Physics 83, 2072, 1998). So these values are this method's, and aren't known to be a real contact's.", "properties": {}}, "notes": ["with one cell, the barrier is that of the arrangement found, and another search could give a different one", "every interface is clean and at 0 K; the search lets the outer 3 to 4 Å of each crystal mix, which for a reactive metal can take up most or all of the contact, as that may be only 11 Å thick", "the search is short and can miss the lowest arrangement, and the barriers have no image lowering or band bending", "the k-mesh is shifted to leave out the zone's centre, so states at a band's very edge aren't sampled; a negative barrier means that the Fermi level lies in the band, and its size is rough", "VASP supplied the band edges' small steps from the k-mesh to the true extrema, and the spin–orbit shift", "each face has one terminating atom for each of its outer atoms, and the search favoured arrangements that keep that layer on it under the contact"], "caution": "Some of these results are doubtful; see the notes after them.", "electron_barrier_eV": 4.83, "hole_barrier_eV": 0.47, "hse06_band_gap_eV": 5.3, "interface_energy_J_per_m2": 0.67, "interface_energy_with_no_reservoir_J_per_m2": 0.67, "values_are": "means over the cells", "cells_without_a_result": 0, "barrier_standard_error_eV": 0.14, "barrier_standard_error_is": "from the 0.14 eV by which such a contact's cells usually scatter", "chemical_potentials_against_the_elements_eV": {"C": 0.0, "Ti": -2.09}, "cells": [{"contact_face": "(100)", "contact_strains_percent": [0.8, -3.0], "area_angstrom2": 27.4, "formula": "C121H10Ti21", "electron_barrier_eV": 4.83, "hole_barrier_eV": 0.47, "interface_energy_J_per_m2": 0.67, "rough_electron_barriers_at_the_semiconductors_upper_and_lower_faces_from_the_field_in_its_middle_eV": [4.9, 4.76], "k_mesh": [6, 4, 1], "largest_force_eV_per_angstrom": 0.222, "relaxation_settled": true, "thickest_mixed_layer_angstrom": 0.0, "contact_atoms": 42, "contact_atoms_over_3.6_angstrom_from_the_semiconductors": 42, "structure_from_the_learned_potential": {"lattice_angstrom": [[0.0, 4.361, 0.0], [-6.294, -2.18, 0.0], [-0.292, -1.613, 39.773]], "species": ["C", "C", "C", "Ti", "Ti", "Ti", "Ti", "Ti", "Ti", "C", "C", "C", "H", "H", "H", "H", "H", "C", "C", "C", "C", "C", "C", "C", "C", "C", "C", "C", "C", "C", "C", "C", "C", "C", "C", "C", "C", "C", "C", "C", "C", "C", "C", "C", "C", "C", "C", "C", "C", "C", "C", "C", "C", "C", "C", "C", "C", "C", "C", "C", "C", "C", "C", "C", "C", "C", "C", "C", "C", "C", "C", "C", "C", "C", "C", "C", "C", "C", "C", "C", "C", "C", "C", "C", "C", "C", "C", "C", "C", "C", "C", "C", "C", "C", "C", "C", "C", "C", "C", "C", "C", "C", "C", "C", "C", "C", "C", "C", "C", "C", "C", "C", "C", "C", "C", "C", "C", "H", "H", "H", "H", "H", "C", "C", "C", "Ti", "Ti", "Ti", "Ti", "Ti", "Ti", "C", "C", "C", "Ti", "Ti", "Ti", "C", "C", "C", "Ti", "Ti", "Ti", "C", "C", "C", "Ti", "Ti", "Ti", "C", "C", "C"], "cartesian_positions_angstrom": [[-1.403, 2.257, -16.532], [-5.599, 2.257, -16.53], [-3.501, 0.076, -16.53], [-3.501, 2.258, -16.552], [-5.599, 0.078, -16.551], [-1.403, 0.078, -16.549], [-1.402, 2.257, -14.454], [-3.5, 0.076, -14.452], [-5.6, 2.257, -14.453], [-1.404, 0.081, -14.344], [-5.599, 0.082, -14.343], [-3.502, 2.262, -14.343], [-3.768, 2.176, -11.604], [-5.032, -0.006, -11.606], [-1.263, 2.174, -11.612], [-0.003, 0.007, -11.606], [-2.503, 0.0, -11.601], [-3.774, 2.179, -10.506], [-5.03, -0.001, -10.507], [-2.515, 0.0, -10.501], [-1.256, 2.18, -10.508], [-6.29, 2.181, -10.505], [-2.514, 2.906, -10.022], [-1.254, 0.726, -10.02], [-6.29, 0.726, -10.018], [-3.772, 0.727, -10.017], [-5.031, -1.455, -10.02], [-6.288, 0.725, -8.475], [-1.253, 0.73, -8.47], [-2.512, 2.906, -8.475], [-5.03, -1.457, -8.474], [-3.776, 0.723, -8.472], [-5.033, 1.451, -7.962], [-3.771, -0.73, -7.963], [-6.285, -0.726, -7.958], [-1.252, 3.632, -7.962], [-2.518, 1.452, -7.963], [-5.037, 1.455, -6.423], [-3.775, -0.728, -6.421], [0.003, 1.455, -6.419], [-1.254, 3.636, -6.42], [-2.516, 1.454, -6.42], [-5.034, 0.002, -5.907], [-6.291, -2.177, -5.909], [-1.254, 2.181, -5.908], [-3.778, 2.178, -5.902], [-2.514, -0.001, -5.903], [-5.033, 0.004, -4.367], [-1.263, 2.182, -4.37], [-6.294, -2.178, -4.374], [-3.777, 2.181, -4.363], [-2.522, 0.0, -4.365], [-5.037, -1.451, -3.853], [-2.519, 2.908, -3.85], [-3.776, 0.73, -3.848], [-0.002, 2.91, -3.855], [-1.259, 0.727, -3.856], [-5.036, -1.454, -2.313], [-2.518, 2.907, -2.313], [-3.777, 0.727, -2.313], [0.0, 2.907, -2.313], [-1.259, 0.727, -2.313], [-3.777, -0.727, -1.799], [-1.259, 3.634, -1.799], [-2.518, 1.454, -1.799], [-5.036, 1.454, -1.799], [0.0, 1.454, -1.799], [-3.777, -0.727, -0.257], [-1.259, 3.634, -0.257], [-2.518, 1.454, -0.257], [-5.036, 1.454, -0.257], [0.0, 1.454, -0.257], [-2.518, 0.0, 0.257], [0.0, 4.361, 0.257], [-1.259, 2.18, 0.257], [-3.777, 2.18, 0.257], [-5.036, 0.0, 0.257], [-2.518, 0.0, 1.799], [0.0, 4.361, 1.799], [-1.259, 2.18, 1.799], [-3.777, 2.18, 1.799], [-5.036, 0.0, 1.799], [-1.259, 0.727, 2.313], [-5.036, -1.454, 2.313], [0.0, 2.907, 2.313], [-2.518, 2.907, 2.313], [-3.777, 0.727, 2.313], [-1.258, 0.729, 3.849], [-5.034, -1.453, 3.854], [0.0, 2.909, 3.851], [-2.517, 2.908, 3.85], [-3.775, 0.726, 3.855], [-2.514, 1.456, 4.365], [-5.036, 1.454, 4.366], [-3.774, -0.728, 4.366], [-6.295, -0.726, 4.362], [-1.258, 3.636, 4.361], [-3.777, -0.733, 5.904], [-2.52, 1.452, 5.905], [-5.032, 1.45, 5.905], [0.001, 1.455, 5.902], [-1.261, 3.633, 5.901], [-2.52, -0.002, 6.416], [-3.778, 2.176, 6.42], [-5.033, -0.002, 6.417], [-6.293, 2.179, 6.41], [-1.26, 2.18, 6.417], [-2.519, 0.002, 7.961], [-3.776, 2.182, 7.964], [-5.033, 0.002, 7.961], [-1.256, 2.182, 7.964], [-0.002, -0.001, 7.958], [-6.291, 0.726, 8.439], [-3.776, 0.725, 8.452], [-1.26, 0.728, 8.444], [-2.514, 2.91, 8.451], [-5.039, -1.451, 8.45], [-0.003, 2.909, 9.542], [-3.777, 0.72, 9.551], [-2.496, 2.904, 9.551], [-5.048, -1.452, 9.551], [-1.252, 0.728, 9.547], [-3.794, 0.648, 12.297], [-1.696, 2.829, 12.297], [-5.891, -1.532, 12.297], [-1.694, 0.648, 12.408], [-5.893, 0.648, 12.408], [-3.794, 2.828, 12.408], [-5.893, -1.532, 14.51], [-1.696, 2.829, 14.51], [-3.794, 0.648, 14.512], [-3.794, 2.828, 14.488], [-1.696, 0.647, 14.489], [-5.893, 0.647, 14.489], [-1.694, 0.649, 16.686], [-5.891, 0.649, 16.687], [-3.793, 2.829, 16.686], [-5.892, -1.533, 16.674], [-3.794, 0.647, 16.674], [-1.695, 2.828, 16.674], [-1.694, 2.828, 18.866], [-5.89, -1.532, 18.866], [-3.792, 0.648, 18.866], [-5.891, 0.647, 18.866], [-3.793, 2.827, 18.866], [-1.695, 0.647, 18.866], [-1.694, 0.647, 21.045], [-5.891, 0.647, 21.046], [-3.792, 2.828, 21.046], [-5.891, -1.535, 21.058], [-3.793, 0.646, 21.058], [-1.695, 2.826, 21.058]]}, "structure_relaxed_in_r2scan": {"lattice_angstrom": [[0.0, 4.361, 0.0], [-6.294, -2.18, 0.0], [-0.286, -1.61, 39.946]], "species": ["C", "C", "C", "Ti", "Ti", "Ti", "Ti", "Ti", "Ti", "C", "C", "C", "H", "H", "H", "H", "H", "C", "C", "C", "C", "C", "C", "C", "C", "C", "C", "C", "C", "C", "C", "C", "C", "C", "C", "C", "C", "C", "C", "C", "C", "C", "C", "C", "C", "C", "C", "C", "C", "C", "C", "C", "C", "C", "C", "C", "C", "C", "C", "C", "C", "C", "C", "C", "C", "C", "C", "C", "C", "C", "C", "C", "C", "C", "C", "C", "C", "C", "C", "C", "C", "C", "C", "C", "C", "C", "C", "C", "C", "C", "C", "C", "C", "C", "C", "C", "C", "C", "C", "C", "C", "C", "C", "C", "C", "C", "C", "C", "C", "C", "C", "C", "C", "C", "C", "C", "C", "H", "H", "H", "H", "H", "C", "C", "C", "Ti", "Ti", "Ti", "Ti", "Ti", "Ti", "C", "C", "C", "Ti", "Ti", "Ti", "C", "C", "C", "Ti", "Ti", "Ti", "C", "C", "C", "Ti", "Ti", "Ti", "C", "C", "C"], "cartesian_positions_angstrom": [[-1.409, 2.257, -16.653], [-5.605, 2.257, -16.653], [-3.507, 0.077, -16.653], [-3.507, 2.257, -16.698], [-5.605, 0.077, -16.698], [-1.409, 0.077, -16.698], [-1.408, 2.257, -14.572], [-3.506, 0.076, -14.573], [-5.605, 2.256, -14.572], [-1.409, 0.078, -14.46], [-5.606, 0.078, -14.46], [-3.507, 2.258, -14.46], [-3.778, 2.188, -11.618], [-5.048, 0.005, -11.612], [-1.256, 2.184, -11.612], [-0.009, -0.002, -11.615], [-2.508, -0.002, -11.611], [-3.776, 2.182, -10.517], [-5.042, 0.004, -10.512], [-2.518, 0.001, -10.508], [-1.26, 2.18, -10.508], [-6.294, 2.181, -10.51], [-2.519, 2.909, -10.027], [-1.26, 0.727, -10.025], [-6.299, 0.729, -10.025], [-3.78, 0.728, -10.024], [-5.034, -1.451, -10.026], [-6.297, 0.728, -8.479], [-1.258, 0.726, -8.479], [-2.52, 2.908, -8.48], [-5.036, -1.449, -8.479], [-3.778, 0.729, -8.478], [-5.04, 1.457, -7.971], [-3.778, -0.724, -7.968], [-6.297, -0.724, -7.97], [-1.262, 3.633, -7.968], [-2.517, 1.456, -7.97], [-5.036, 1.453, -6.43], [-3.776, -0.729, -6.427], [-0.001, 1.458, -6.429], [-1.26, 3.637, -6.427], [-2.519, 1.452, -6.43], [-5.035, 0.002, -5.913], [-6.296, -2.177, -5.915], [-1.263, 2.184, -5.915], [-3.778, 2.179, -5.913], [-2.522, 0.001, -5.911], [-5.031, 0.001, -4.371], [-1.258, 2.178, -4.372], [-6.289, -2.184, -4.372], [-3.774, 2.184, -4.371], [-2.518, 0.001, -4.369], [-5.035, -1.451, -3.856], [-2.516, 2.909, -3.855], [-3.777, 0.732, -3.856], [0.0, 2.904, -3.857], [-1.256, 0.724, -3.856], [-5.036, -1.454, -2.313], [-2.518, 2.907, -2.313], [-3.777, 0.727, -2.313], [0.0, 2.907, -2.313], [-1.259, 0.727, -2.313], [-3.777, -0.727, -1.799], [-1.259, 3.634, -1.799], [-2.518, 1.454, -1.799], [-5.036, 1.454, -1.799], [0.0, 1.454, -1.799], [-3.777, -0.727, -0.257], [-1.259, 3.634, -0.257], [-2.518, 1.454, -0.257], [-5.036, 1.454, -0.257], [0.0, 1.454, -0.257], [-2.518, 0.0, 0.257], [0.0, 4.361, 0.257], [-1.259, 2.18, 0.257], [-3.777, 2.18, 0.257], [-5.036, 0.0, 0.257], [-2.518, 0.0, 1.799], [0.0, 4.361, 1.799], [-1.259, 2.18, 1.799], [-3.777, 2.18, 1.799], [-5.036, 0.0, 1.799], [-1.259, 0.727, 2.313], [-5.036, -1.454, 2.313], [0.0, 2.907, 2.313], [-2.518, 2.907, 2.313], [-3.777, 0.727, 2.313], [-1.264, 0.722, 3.854], [-5.036, -1.461, 3.856], [-0.003, 2.9, 3.855], [-2.521, 2.9, 3.856], [-3.78, 0.721, 3.856], [-2.523, 1.448, 4.37], [-5.041, 1.447, 4.368], [-3.78, -0.733, 4.371], [-6.299, -0.735, 4.371], [-1.263, 3.629, 4.367], [-3.782, -0.734, 5.912], [-2.524, 1.447, 5.912], [-5.042, 1.446, 5.909], [-0.006, 1.449, 5.914], [-1.264, 3.626, 5.91], [-2.525, -0.008, 6.421], [-3.785, 2.175, 6.421], [-5.04, -0.007, 6.423], [-6.301, 2.175, 6.423], [-1.267, 2.174, 6.427], [-2.521, -0.009, 7.968], [-3.788, 2.173, 7.968], [-5.042, -0.01, 7.972], [-1.268, 2.171, 7.974], [-0.007, -0.008, 7.97], [-6.302, 0.719, 8.457], [-3.781, 0.719, 8.461], [-1.263, 0.718, 8.46], [-2.529, 2.897, 8.456], [-5.045, -1.464, 8.461], [-0.011, 2.897, 9.562], [-3.781, 0.723, 9.562], [-2.529, 2.897, 9.558], [-5.05, -1.464, 9.563], [-1.261, 0.716, 9.565], [-3.793, 0.647, 12.366], [-1.695, 2.827, 12.367], [-5.891, -1.534, 12.367], [-1.695, 0.647, 12.478], [-5.892, 0.647, 12.478], [-3.793, 2.828, 12.48], [-5.891, -1.534, 14.603], [-1.695, 2.827, 14.603], [-3.793, 0.647, 14.604], [-3.793, 2.827, 14.559], [-1.695, 0.647, 14.559], [-5.891, 0.647, 14.559], [-1.695, 0.647, 16.76], [-5.891, 0.647, 16.76], [-3.793, 2.827, 16.76], [-5.891, -1.534, 16.742], [-3.793, 0.647, 16.742], [-1.695, 2.827, 16.742], [-1.695, 2.827, 18.925], [-5.891, -1.534, 18.925], [-3.793, 0.647, 18.925], [-5.891, 0.647, 18.925], [-3.793, 2.827, 18.925], [-1.695, 0.647, 18.925], [-1.695, 0.647, 21.09], [-5.891, 0.647, 21.09], [-3.793, 2.827, 21.09], [-5.891, -1.534, 21.108], [-3.793, 0.647, 21.108], [-1.695, 2.827, 21.108]]}}], "notes_on_the_results": {"notes": ["at hole barriers under 0.59 eV the Fermi level is inside r²SCAN's own valence band, whose holes may hold the barrier up"]}, "run_times": ["structure search with the learned potential PET-MAD, 3 runs (121 to 233 atoms): 530 to 950 s each on 16 vCPUs (AMD EPYC, Intel Xeon).", "r²SCAN relaxation in our DFT code (152 atoms): 154 s on 16 vCPUs (AMD EPYC).", "r²SCAN single point in our DFT code (152 atoms): 180 s on 16 vCPUs (AMD EPYC)."]}